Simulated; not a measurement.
{"formula": "Sc5PdPt4", "space_group": "P4/mmm", "property": "relaxed structure and formation energy", "method": {"name": "r²SCAN", "program": "our DFT code", "known_error": "On alloys and other crystals with few anions or none in our tests, it missed measured formation enthalpies by 0.05 eV per atom and volumes by 1.5% on average. Its competing phases and elements may have used any of our builds. Put on one zero, their energies agreed within 0.13 meV per atom in nine of ten, but about one magnetic run in fifty ended in another state."}, "notes": ["A learned potential took the relaxation's first steps, and DFT finished it. No distortion of lower symmetry was looked for, except any that an order of spins or orbitals brings, so the crystal may be unstable against one.", "The values with spin–orbit coupling rest on a further run, with no atom moved. All the others leave it out. In our tests on six compounds, our DFT code and VASP differed by 0.01 eV per atom on average in the coupling's effect on the formation energy.", "The hull is built from a list of measured and predicted phases of these elements, in the same method. Most of those were relaxed by a learned potential and then loosely by DFT, which in a few left the potential's cell as it was.", "In our tests the cohesive energies of 22 transition metals missed by 0.4 eV per atom on average, and a compound carries its elements' errors in proportion.", "The states at the Fermi level are averaged over about 0.1 eV.", "A label such as Sc1 counts that element's sites, in the structure's order.", "The formation energy is relative to hcp Sc (ferromagnetic in r²SCAN, unlike the real metal; the moments lower that metal by about 40 meV per Sc atom), fcc Pd (ferromagnetic in r²SCAN, unlike the real metal; the moments lower that metal by about 10 meV per Pd atom) and fcc Pt.", "Our list of phases has no other structure of this formula, so none was compared."], "values": {"formation_energy_eV_per_atom": -1.229, "energy_above_hull_meV_per_atom": 16, "cohesive_energy_eV_per_atom": 5.93, "band_gap_eV": 0.0, "states_at_fermi_level_per_eV_per_atom": 0.54, "unenhanced_sommerfeld_coefficient_mJ_per_K2_per_mol_of_atoms": 1.28, "density_g_per_cm3": 10.4, "volume_Å3_per_atom": 17.75, "magnetic_order": "none", "formation_energy_with_spin_orbit_eV_per_atom": -1.21, "band_gap_with_spin_orbit_eV": 0.0, "states_at_fermi_level_with_spin_orbit_per_eV_per_atom": 0.54, "dimensions_of_bonding": 3, "is_polar": false, "nearest_neighbours_Å": {"Sc–Pt": 2.83, "Sc–Pd": 2.86}, "neighbours": {"Sc1": "8 Pt at 2.84 Å and 6 Sc (2 at 3.27 and 4 at 3.29 Å)", "Sc2": "8 Pt (4 at 2.84 and 4 at 2.85 Å) and 6 Sc (1 at 3.26, 1 at 3.27 and 4 at 3.29 Å)", "Sc3": "4 Pt at 2.83 Å, 4 Pd at 2.86 Å and 6 Sc (1 at 3.26, 4 at 3.29 and 1 at 3.34 Å)", "Pd": "8 Sc at 2.86 Å, 2 Pt at 3.29 Å and 4 Pd at 3.29 Å", "Pt1": "8 Sc at 2.84 Å and 6 Pt (1 at 3.27, 1 at 3.28 and 4 at 3.29 Å)", "Pt2": "8 Sc (4 at 2.83 and 4 at 2.85 Å), 5 Pt (1 at 3.28 and 4 at 3.29 Å) and 1 Pd at 3.29 Å"}, "lowest_mixture_of_other_formulas": [{"formula": "ScPt", "space_group": "Cmcm", "share_of_atoms": 0.6, "formation_energy_eV_per_atom": -1.32, "structure_is_from": "OQMD"}, {"formula": "Sc2PdPt", "space_group": "Fm-3m", "share_of_atoms": 0.4, "formation_energy_eV_per_atom": -1.134, "structure_is_from": "the Materials Project"}], "energy_above_that_mixture_meV_per_atom": 16}, "structure": {"cell": {"a": 3.29, "c": 16.4}, "sites": [["Sc", "1a", 0, 0, 0], ["Sc", "2g", 0, 0, 0.1994], ["Sc", "2g", 0, 0, 0.3983], ["Pd", "1d", 0.5, 0.5, 0.5], ["Pt", "2h", 0.5, 0.5, 0.0997], ["Pt", "2h", 0.5, 0.5, 0.2995]], "relaxed_in": "r²SCAN", "before_relaxation": {"source": "a calculated one from the Alexandria database", "space_group": "P4/mmm", "cell": {"a": 3.247, "c": 17.027}, "sites": [["Sc", "1a", 0, 0, 0], ["Sc", "2g", 0, 0, 0.1998], ["Sc", "2g", 0, 0, 0.399], ["Pd", "1d", 0.5, 0.5, 0.5], ["Pt", "2h", 0.5, 0.5, 0.1002], ["Pt", "2h", 0.5, 0.5, 0.3002]]}}, "notes_on_the_results": {"notes": ["The ScPt in the mixture lies 15 meV per atom below a measured form, which is in space group Pm-3m (COD 1523662).", "The relaxed crystal is itself among the listed phases, one from Alexandria.", "No lower state came from starting with parallel spins."]}, "run_times": {"relaxation_and_ground_state": ["The learned potential PET-MAD, first guess at the structure, which DFT may not use (10 atoms): 13 s on 4 vCPUs (AMD EPYC).", "Our DFT code, r²SCAN single point, 5 runs (10 atoms): from 12 s (50 k-points, spin-polarised) to 22 s (484 k-points) on 4 vCPUs (AMD EPYC), summing to 91 s.", "Our DFT code, r²SCAN relaxation, 2 runs (10 atoms): 8 s (256 k-points, 5 steps) and 13 s (484 k-points, 4 steps) on 16 vCPUs (AMD EPYC).", "Our DFT code, r²SCAN single point with band energies (10 atoms, 288 k-points, bands at 141 k-points): 11 s on 16 vCPUs (AMD EPYC).", "Our DFT code, r²SCAN single point with density of states (10 atoms, 98 k-points, 784-point k-mesh for the density of states): 25 s on 4 vCPUs (AMD EPYC).", "Our DFT code, r²SCAN+SOC single point with density of states (10 atoms, 98 k-points, 784-point k-mesh for the density of states): 22 s on 16 vCPUs (AMD EPYC).", "Together these used 23 vCPU-minutes."]}}